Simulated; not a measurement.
{"formula": "CrF4", "space_group": "P4_2/mnm", "property": "magnetic ordering temperature, exchange couplings and magnons", "method": {"name": "r²SCAN+U+rVV10 (U = 1 eV on Cr) fit to collinear orders' energies, with a classical Monte Carlo", "program": "The DFT code and UppASD 6.0.2", "known_error": "On oxides and fluorides with a U it was mostly too low, and came within a quarter of the measured ordering temperature for 7 of 9 in our first test but only 1 of 11 in a second, where it gave 0.1 to 2 times the measured one, and it was far too high for a ferromagnetic iodide."}, "notes": ["The couplings are from the energies of collinear orders, with the relaxed crystal held. 14 runs were made, in cells of up to 40 atoms. The k-meshes have 24 to 54 points.", "The magnons are from linear spin-wave theory without anisotropy.", "The Curie–Weiss temperature is much rougher than an ordering temperature, and can have the wrong sign where couplings compete.", "A coupling's neighbours are the number of such pairs that an atom of its first site has, on average.", "With the same couplings, quantum spins S would have mean-field and Curie–Weiss temperatures (S + 1)/S times as large as these classical ones.", "With a U the couplings and magnons may still be too strong. Classical spins order too low, which can hide that in the temperature.", "The remaining notes are on the crystal's structure and ground state.", "A real form can lie above another if it is made at high pressure or temperature. DFT can also misrank two forms, as r²SCAN puts rutile above anatase, and hcp Co above bcc.", "In our tests on five chlorides and bromides, the gap in r²SCAN with a U was up to 1.5 eV too narrow. We have tested no fluoride, whose gap may be several eV too narrow.", "r²SCAN+U+rVV10 can choose the wrong magnetic order, or give one to a crystal that really has none."], "caution": "Some of these results are doubtful; see the notes after them.", "structure": {"cell": {"a": 7.936, "c": 3.78}, "sites": [["Cr", "4f", 0.1388, 0.1388, 0], ["F", "4g", 0.1029, 0.8971, 0], ["F", "4g", 0.3695, 0.6305, 0], ["F", "8i", 0.1122, 0.3511, 0]], "relaxed_in": "r²SCAN+U+rVV10 (U = 1 eV on Cr)", "starting_structure": "a calculated one from the Materials Project"}, "values": {"neel_temperature_K": null, "mean_field_temperature_K": 56, "curie_weiss_temperature_K": -51, "model_keeps_the_order": true, "magnon_bandwidth_meV": 15, "fastest_magnon_speed_km_per_s": 7.3, "slowest_magnon_speed_km_per_s": 0.43, "mean_spins_with_what_they_induce_μB": {"Cr": 2.0}, "chief_couplings": [{"pair": "Cr–Cr", "distance_Å": 3.12, "neighbours": 1, "spins": "opposed", "J_meV": -2.79}, {"pair": "Cr–Cr", "distance_Å": 3.78, "neighbours": 2, "spins": "opposed", "J_meV": -5.93}, {"pair": "Cr–Cr", "distance_Å": 4.74, "neighbours": 8, "spins": "half opposed", "J_meV": 0.19}, {"pair": "Cr–Cr", "distance_Å": 4.9, "neighbours": 2, "spins": "parallel", "J_meV": -0.04}, {"pair": "Cr–Cr", "distance_Å": 6.14, "neighbours": 2, "spins": "opposed", "J_meV": -0.01}]}, "measured": ["Measured on CrF4 (amorphous): Curie-Weiss temperature -70 K."], "ground_state": {"method": "r²SCAN+U+rVV10", "program": "dft", "energy_above_hull_meV_per_atom": 10, "magnetic_order": "antiferromagnetic"}, "notes_on_the_results": {"notes": ["They are fitted to E = −Σ J e·e over pairs of unit vectors, so a positive J favours parallel spins. There are 6 couplings, out to 7.2 Å, which take in those of longer bonds. Of the couplings, 1 is too small to tell from none, and taken as none. The fit has no separate term for one bond within that reach. The fit misses the energies by 0.00 meV per spin, where those energies span 15 meV per spin.", "All of one atom's couplings add up to: Cr +14.6 meV. In such a sum each counts as positive where it favours this order. In the model, parallel spins lie 14 meV per spin above this order, with the structure held.", "In the model this order is stable against every small turn, so no spiral, canting or other order lies lower.", "In a classical Monte Carlo (UppASD) it orders at 5.1 K, against 56 K in mean field. Its couplings of over a twentieth of the strongest join the spins only into chains. The Monte Carlo's figure then rests on what little holds the order together, and on the shape of the sample that was simulated, so it isn't given as a value. Whether and where the real crystal orders would also depend on quantum fluctuations and on the anisotropy, which is left out.", "The remaining notes are on the crystal's structure and ground state.", "The crystal lies 10 meV per atom above another structure of this formula, a measured one (COD 1535142) in space group C2/c."]}, "run_times": {"this_property": ["r²SCAN+U+rVV10 single point, 11 runs (40 atoms, spin-polarised): from 8 s to 15 s (both of those: 24 k-points) on 16 vCPUs (AMD EPYC), summing to 2.2 min.", "r²SCAN+U+rVV10 single point, 3 runs (20 atoms, 54 k-points, spin-polarised): 16 to 26 s each on 4 vCPUs (AMD EPYC), summing to 59 s.", "UppASD, classical Heisenberg Monte Carlo temperature scan with the model's ground state and spin waves (8 spins and 60 couplings per cell, supercells of some thousands of spins): 66 s on 16 vCPUs (AMD EPYC).", "Together these used 57 vCPU-minutes."]}}